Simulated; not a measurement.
{"formula": "Ba3GeS5", "space_group": "Pnma", "property": "large polarons", "method": {"name": "r²SCAN+rVV10, by Fröhlich's model and Feynman's solution of it, from the band masses, the Born charges and the vibrations at Γ, with the response to a field in r²SCAN", "program": "dft", "known_error": "In our tests on six simple semiconductors and halides, the electrons' coupling lay within 20% of the value that follows from measurements in five (listed by Devreese, arXiv:cond-mat/0004497) and was half of it in CuCl (whose measured phonon we took from memory), and holes, edges of d or f bands and compounds of Pb, Bi or Po weren't tested."}, "notes": ["Masses are in electron masses, at the polar phonons' energy from each band edge, and α is the Fröhlich coupling. The model leaves out short-range forces, which can trap a carrier whatever its α.", "Here k is in the reciprocal vectors of the cell that is given.", "The remaining notes are on the crystal's structure and ground state.", "The gap in r²SCAN+rVV10 is typically 20 to 30% too narrow, by our tests."], "values": {"electron_frohlich_coupling": 2.87, "electron_polaron_binding_meV": 81, "electron_polaron_mass_m_e": 1.7, "hole_frohlich_coupling": 3.83, "hole_polaron_binding_meV": 110, "hole_polaron_mass_m_e": null, "mean_longitudinal_polar_phonon_meV": 27}, "structure": {"cell": {"a": 12.001, "b": 9.564, "c": 8.599}, "sites": [["Ba", "4c", 0.0203, 0.25, 0.1128], ["Ba", "8d", 0.182, 0.0179, 0.5761], ["Ge", "4c", 0.4008, 0.25, 0.8054], ["S", "4c", 0.2188, 0.25, 0.8493], ["S", "4c", 0.2657, 0.25, 0.3182], ["S", "4c", 0.4988, 0.25, 0.0201], ["S", "8d", 0.0557, 0.5593, 0.1801]], "relaxed_in": "r²SCAN+rVV10", "starting_structure": "a measured one from the Crystallography Open Database"}, "ground_state": {"method": "r²SCAN+rVV10", "program": "dft", "energy_above_hull_meV_per_atom": 0, "magnetic_order": "none"}, "notes_on_the_results": {"notes": ["ε∞ is 4.97 and ε₀ is 13.4, and 1/ε∞ − 1/ε₀, as a mean over directions, is 0.127. The longitudinal polar modes that screen most lie between 17 and 54 meV. One mean stands for them only roughly.", "Electrons, at a point near k = (0, 0, 0.42): the conductivity mass is 0.86, and α uses ⟨√m⟩² = 0.98. Summed over the polar modes, α is 2.87, and with a mean phonon of 27 meV the length √(ħ/2mω) is 12.0 Å. The polaron is bound by 80.6 meV, and its mass is 1.7. With the band's anisotropy, the coupling adds to the polaron's mass, to first order, as α = 3.32 would in a round band. By direction and band, the masses run from about 0.49 to 2.3 or more, so one mass stands for them only roughly.", "Holes, at Γ: the conductivity mass is 1.3, and α uses ⟨√m⟩² = 1.7. Summed over the polar modes, α is 3.83, and with a mean phonon of 27 meV the length √(ħ/2mω) is 9.0 Å. The polaron is bound by 110 meV, and its mass is 5.0. With the band's anisotropy, the coupling adds to the polaron's mass, to first order, as α = 5.68 would in a round band. By direction and band, the masses run from about 0.39 to 6.0 or more, so one mass stands for them only roughly. The polaron's mass counts as no value, since at so strong a coupling it rises steeply with any error in α, and the carrier may trap itself.", "Each band within 0.12 eV of an edge is calculated out to 0.4 Å⁻¹ from it, and interpolated smoothly between the calculated directions. The conductivity mass is from the carriers' mean squared speed in those bands, by Boltzmann's weights. Their kT is set to two fifths of the phonons' energy, so that a parabolic band's current would be carried at that energy.", "For the coupling and the range of masses, a band is taken as a parabola in each direction, which understates α and the polaron's mass where it flattens further out. Where it doesn't reach the phonons' energy, the parabola is fitted where it comes nearest to that, and is rough. In the coupling, a split-off band counts by its Boltzmann factor at 300 K, or is left out if it's over 0.04 eV away and flat in some direction. A polaron's mass is the conductivity mass times the factor that Feynman's whole solution gives for the ellipsoid that best fits its band."]}, "run_times": {"this_property": ["r²SCAN+rVV10 finite-difference Γ-point phonons with their ground state (36 atoms, 24 k-points): 7.4 min on 16 vCPUs (AMD EPYC).", "r²SCAN DFPT permittivity and Born charges with their ground state (36 atoms, 24 k-points, further k-points of its own for the field's response): 4 s on one H100 GPU.", "r²SCAN+rVV10 single point with band energies, 4 runs (36 atoms, 12 k-points): from 11 s (bands at 1 k-point) to 79 s (bands at 169 k-points) on 16 vCPUs, summing to 3.6 min.", "Together these used 2.9 vCPU-hours and 4 s of an H100."]}}